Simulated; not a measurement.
{"formula": "AgMgF6", "space_group": "P-31c", "property": "effective masses", "method": {"name": "r²SCAN without spin–orbit coupling or phonons, as the bare bands' conductivity masses, averaged over each edge's carriers at 300 K", "program": "The DFT code and BoltzTraP2 26.3.1"}, "notes": ["A carrier's mass is the harmonic mean over directions.", "The distance to the next band is the least at one k-point, among the states within 0.1 eV of the edge.", "The masses are averaged over magnetic domains.", "The moments are held in their order, which a real crystal may have lost at 300 K. Another order, even of nearly the same energy, can halve or double a heavy mass.", "The remaining notes are on the crystal's structure and ground state.", "r²SCAN can choose the wrong magnetic order, or give one to a crystal that really has none."], "caution": "Some of these results are doubtful; see the notes after them.", "structure": {"cell": {"a": 4.903, "c": 9.341}, "sites": [["Ag", "2b", 0, 0, 0], ["Mg", "2c", "1/3", "2/3", 0.25], ["F", "12i", 0.0088, 0.3315, 0.1244]], "relaxed_in": "r²SCAN", "starting_structure": "a calculated one from the Alexandria database"}, "values": {"electron_mass_mₑ": 12, "electron_masses_by_direction_mₑ": {"in the ab plane": 15, "along c": 9.3}, "electron_density_of_states_mass_mₑ": 17, "effective_density_of_conduction_states_at_300_K_per_cm3": 1.8e+21, "conduction_bottom_at": "M", "distance_to_the_next_conduction_band_of_its_spin_eV": 0.3, "hole_mass_mₑ": 26, "hole_masses_by_direction_mₑ": {"in the ab plane": 22, "along c": 39}, "hole_density_of_states_mass_mₑ": 15, "effective_density_of_valence_states_at_300_K_per_cm3": 1.5e+21, "valence_top_at": "L", "distance_to_the_next_valence_band_of_its_spin_eV": 0.41}, "ground_state": {"method": "r²SCAN", "program": "dft", "energy_above_hull_meV_per_atom": 40, "magnetic_order": "antiferromagnetic", "kind_of_order_is_decided_in_this_method": false}, "notes_on_the_results": {"notes": ["The gap of these bands, 0.63 eV, is well under HSE06's, 2.06, so their edges may be other states than the real ones, or have other shapes.", "The remaining notes are on the crystal's structure and ground state.", "The magnetic order is undecided, since the lowest states are too close to rank with confidence.", "The gap depends on the order: in r²SCAN and on the same k-points, another state, with a net moment of 1.0 μB per formula unit, has a gap that is 0.14 eV narrower.", "A distortion to a lower symmetry strains the crystal by up to 1.4% and shifts atoms by up to 0.09 Å, which is averaged out in the structure that is given.", "Without a U, the gap in r²SCAN of a compound with moments on an open d shell can be several times too narrow."], "on_the_method": {"known_error": "We have no test on magnets or on bands as narrow as its electrons' and holes', whose masses depend strongly on the functional, and whose real carriers often hop as small polarons."}}, "run_times": {"this_property": ["r²SCAN single point with band energies, 5 runs (16 atoms, 240 k-points, spin-polarised): from 17 s (bands at 1 k-point) to 42 s (bands at 320 k-points) on 16 vCPUs (AMD EPYC), summing to 2.8 min.", "BoltzTraP2, band interpolation and Boltzmann transport (16 atoms, 8 bands, 409 irreducible k-points): 7 s on 4 vCPUs (AMD EPYC).", "Together these used 45 vCPU-minutes."]}}